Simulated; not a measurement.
{"formula": "SrSb2F12", "space_group": "P-1", "property": "point defect", "of": {"defect": "W on Sb's site"}, "method": {"name": "r²SCAN+rVV10 supercell at one k-point, searched from several starting structures in PBEsol, corrected for its size, and set against HSE06's band edges", "program": "VASP 6.6.1, with our DFT code for the band edges and the permittivity, and pydefect 0.10.1 for the correction"}, "notes": ["Charges from +1 to −3 were calculated, in a supercell of 60 atoms whose images lie 9.6 Å apart. There, at one mean-value k-point, away from Γ, VASP relaxed 22 defect structures with PBEsol, and then, with r²SCAN+rVV10, the best at each charge that the defect held. A relaxation stops, often at its first step in the second functional, once it is predicted to gain under 4 meV more in the first or 8 meV in the second, and that gain is counted. One that runs out of steps may have up to 50 meV left. The size correction (after Kumagai and Oba) uses a static permittivity of 5.1 to 7.5 by axis.", "Each charge's spin was chosen at a k-point that splits degenerate levels, and in PBEsol unless another came close there, so a higher one may be the true one. Only the nearest neighbours are listed, so longer bonds may be left out.", "Spin–orbit coupling is left out, though it is strong in the 5d shell of W, so any level or spin that involves that shell is less sure.", "The remaining notes are on the crystal's structure and ground state.", "The gap of a halide in r²SCAN+rVV10 is typically 25 to 35% too narrow, by our tests."], "caution": "Some of these results are doubtful; see the notes after them.", "values": {"stable_charges": null, "transition_levels": null}, "structure": {"cell": {"a": 4.785, "b": 4.815, "c": 8.762, "alpha": 100.92, "beta": 91.37, "gamma": 97.77}, "sites": [["Sr", "1a", 0, 0, 0], ["Sb", "2i", 0.4113, 0.3062, 0.7246], ["F", "2i", 0.1704, 0.9541, 0.717], ["F", "2i", 0.1295, 0.4531, 0.8615], ["F", "2i", 0.2404, 0.4049, 0.555], ["F", "2i", 0.3559, 0.3358, 0.2115], ["F", "2i", 0.3041, 0.8594, 0.3832], ["F", "2i", 0.4425, 0.7946, 0.0872]], "relaxed_in": "r²SCAN+rVV10", "starting_structure": "a guess, made by putting other elements into another crystal's structure, and relaxing or resizing it with learned potentials"}, "ground_state": {"method": "r²SCAN+rVV10", "program": "our DFT code", "energy_above_hull_meV_per_atom": 0, "magnetic_order": "none"}, "notes_on_the_results": {"notes": ["The band edges are HSE06's, by our DFT code, 7.2 eV apart. Aligned by the mean electrostatic potential, HSE06's valence-band top lies 1.13 eV below r²SCAN+rVV10's, and its conduction-band bottom 0.50 eV above r²SCAN+rVV10's, whose gap is 5.61 eV with the supercell's settings. These values leave out spin–orbit coupling, which hardly changes the ground state's gap. Unless it is said below, a deep level stays put while those edges move, so its depth changes by that edge's shift.", "The defect's levels aren't settled, since at a charge of −1 a run didn't finish or didn't settle, and at a charge of −3 the whole cell rearranged. Started from the same rearrangement, the perfect supercell gains nothing that matters in PBEsol, so the rearrangement is the defect's own, and reaches too far for this cell.", "The study goes on without counting those runs of the defect, so none of the numbers below is settled. As the Fermi level rises through the gap, the defect's charge goes from +1 to 0, then −1, then −2, then −3. (+1/0) lies 4.97 eV above the valence-band top and 2.27 eV below the conduction-band bottom. (0/−1) lies 5.45 eV above the valence-band top and 1.79 eV below the conduction-band bottom. (−1/−2) lies 6.86 eV above the valence-band top and 0.39 eV below the conduction-band bottom. (−2/−3) lies 7.15 eV above the valence-band top and 0.09 eV below the conduction-band bottom. A missing state could only deepen the donor level.", "At a charge of +1, it has 6 F at 1.80 to 1.91 Å, where Sb had 6 F at 1.85 to 1.95 Å. At a charge of 0, with one unpaired electron and 87% of the atoms' spin on one W, it has 6 F at 1.82 to 1.98 Å, where Sb had 6 F at 1.85 to 1.95 Å. At a charge of −1, it has 7 F at 1.83 to 1.98 Å, where Sb had 6 F at 1.85 to 1.95 Å, and one F atom has moved 1.3 Å towards the defect's site. At a charge of −2, with one unpaired electron and 89% of the atoms' spin on one W, it has 7 F at 1.87 to 2.03 Å, where Sb had 6 F at 1.85 to 1.95 Å, and one F atom has moved 1.3 Å towards the defect's site. At a charge of −3, with two unpaired electrons and 46% of the atoms' spin on one W, it has 7 F at 1.87 to 2.03 Å, where Sb had 6 F at 1.85 to 1.95 Å, and one F atom has moved 1.3 Å towards the defect's site.", "Formation energy, not settled: 0.11 eV with the Fermi level in mid-gap (−3.51 eV at the valence-band top and −0.81 eV at the conduction-band bottom), under the conditions of growth that favour the defect most, with chemical potentials, counted from the elements at 0 K, of −4.79 eV for W and −2.38 eV for Sb, in equilibrium with solid SrSbF₇ (structure by analogy), solid WF₆ from the Materials Project and solid SrSbF₅ from the Materials Project. Where the energy is below zero, the defect would form until it had moved the Fermi level.", "At a charge of 0 the defect can capture a hole from the valence-band top, which frees 4.97 eV. Its luminescence isn't settled, since its levels aren't, so these numbers are only for information. The atoms then move, by 4.2 amu^½ Å in mass-weighted distance, and give 1.52 eV to phonons, so the emission peaks at 3.44 eV. Of that relaxation, 0.66 eV is the correction for the cell's size, mostly for the ions' polarisation beyond it. The motion and its forces are only those within the cell. By the forces that set off that motion, the phonons' mean energy is 65 meV, and so the Huang–Rhys factor is 24. That makes the band 0.74 eV wide at half its height in the cold, and 0.80 eV at 300 K. The two states' parabolas cross 1.9 eV up, which is the classical barrier to capture without light. Any error in HSE06's gap passes into these energies.", "At a charge of −1 and −3 at least one starting structure didn't settle, or rearranged the whole cell, and is left out. Where W has a partly filled d or f shell, its levels are less sure, since r²SCAN misplaces such a shell. That near the conduction-band bottom, and at so high a charge, (−2/−3) may not lie in the gap at all, given the error of the correction for the cell's size.", "The remaining notes are on the crystal's structure and ground state.", "The crystal's relaxation moved far from the starting structure."], "on_the_method": {"known_error": "Twenty donors' levels were 0.15 eV from measured ones on average, but the seven deeper than 0.1 eV were 0.4 off and the worst 1.4; formation energies were 0.5 eV off for Schottky and Frenkel pairs, nearly all in halides, and a like calculation of neutral oxygen vacancies was 0.8 eV off."}}, "run_times": {"this_property": ["Our DFT code, r²SCAN single point (15 atoms, 48 k-points): 12 s on 4 vCPUs (AMD EPYC).", "Our DFT code, r²SCAN single point (15 atoms, 216 k-points): 10 s on 16 vCPUs (AMD EPYC).", "Our DFT code, r²SCAN single point with band energies (15 atoms, 48 k-points, bands at 175 k-points): 14 s on 16 vCPUs (AMD EPYC).", "Our DFT code, r²SCAN single point with band energies (15 atoms, 48 k-points, bands at 15 k-points): 13 s on 4 vCPUs (AMD EPYC).", "Our DFT code, HSE06 single point with band energies (15 atoms, 32 k-points, bands at 3 k-points): 63 s on 16 vCPUs (AMD EPYC).", "Our DFT code, r²SCAN single point with band energies (15 atoms, 96 k-points, bands at 4 k-points): 14 s on 4 vCPUs (AMD EPYC).", "Our DFT code, r²SCAN DFPT Γ-point phonons, permittivity and Born charges with their ground state (15 atoms, 48 k-points, further k-points of its own for the field's response): 33 s on 16 vCPUs (Intel Xeon).", "pydefect, finite-size charge corrections, 24 runs: 1 to 2 s each on 4 vCPUs, summing to 47 s.", "Its runs, timed or not, include those on the perfect crystal, and any on an element, but not those behind its hull of competing phases."]}}